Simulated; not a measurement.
{"property": "hyperfine couplings of a paramagnetic defect, as ESR and ENDOR would see them", "host": "monoclinic HfO₂", "formula": "HfO2", "defect": "a vacancy of O next to a vacancy of O", "symbol": "v_O–v_O", "charge": 1, "spin_S": "1/2", "lies_on": "site 1 of O's 2 kinds (4 Hf at a mean 2.20 Å in the crystal) and site 2 of O's 2 kinds (3 Hf at a mean 2.08 Å in the crystal)", "method": "Every coupling is calculated by DFT, and not measured, in the plane-wave PAW program VASP 6.6.1 (a patched build), with the tensors as in Szász, Hornos, Marsman and Gali (Phys. Rev. B 88, 075202). Each is under its method's name: the screened hybrid HSE06; DD-PBE0, an unscreened hybrid with a share of 1/ε∞ = 0.22 of exact exchange (with ε∞ from r²SCAN in our DFT code); the meta-GGA r²SCAN; or the GGA PBEsol. With less exact exchange a trapped carrier tends to spread further. The cell has 144 sites, on r²SCAN's lattice from our DFT code, with the Γ point alone, a cutoff of 400 eV and the PAW files Hf_sv and O. The starting structure and the spin came from an earlier search over sites, shapes and spins, in r²SCAN and HSE06 in our DFT code. HSE06 relaxed it at that spin, aiming at forces under 0.05 eV/Å. Each method was then made self-consistent at that one structure and spin, from HSE06's orbitals. The contact term includes VASP's perturbative term for the core's polarisation at O, which VASP finds with a GGA's potential in every method. It leaves out the frozen core's polarisation at Hf. No quadrupole coupling is given for Hf, as the field gradient there depends too much on the PAW file or on spin–orbit coupling. The calculation is scalar-relativistic, with no spin–orbit coupling, and so has no g shift and no orbital term. It has no vibrations either. Nuclear spins, moments and abundances are from EasySpin's table, after Stone (IAEA INDC(NDS)-0658 and 0650).", "lab_check": "Couplings of a host's own d metal, or of a guest like it, with spin in its d shell are hardly checked, and may be as poor as those of other transition metals. For transition-metal guests' own nuclei, the method missed its check against 28 measured couplings: HSE06's median error in a coupling's size was 39%, with 8 within 30%. DD-PBE0's was 39%, r²SCAN's 51% and PBEsol's 48%. Even the 16 d³ and d⁵ ions of V to Fe, which have little orbital moment, were all too small in size in HSE06, by 30 to 57%. The 5 d⁷ and d⁸ ions of Co, Ni and Cu, whose orbital term is left out, were all too large, by 15 to 216%. For nuclei other than transition-metal guests' own, the method passed its check against 73 measured couplings of 45 centres: HSE06's median error in a coupling's size was 7%, with 65 within 30%. DD-PBE0's was 7%, r²SCAN's 10% and PBEsol's 19%. HSE06's median error in 16 measured quadrupole couplings' sizes was 8%, and 58 of 71 centres had the point group of their source's model. Signs weren't checked, and many of the measured values were read from abstracts or from others' tables. Another 8 measured centres have no finished calculation.", "known_error": "In tests in HSE06 on a few centres, the largest coupling of the atom with the most spin changed by up to 7% in a cell twice as large (5 centres, in SiC, AlN, Si₃N₄ and HfO₂), by up to 3% with a higher cutoff and finer grids (9 centres), and by under 1% when relaxed further (10). In the first two of those tests, weaker couplings changed by up to 11% and 6%. All of those were at the Γ point. For five more centres in smaller cells of InGaZnO₄, In₂O₃ and ZnO, three of them at a mean-value point, the higher cutoff and finer grids changed none by over 4%. In narrower gaps the spin reaches further, and the errors are larger: for Se⁺ in Si, in PBEsol, 512 sites on a mesh changed the nearest Si's coupling by about 20%, and a weaker one by over a factor of two. Each PAW file was tested on a few small radicals or free ions, against all-electron X2C in PySCF in the same functional, with the coupling's operator by our own code. Each isotope below has VASP's error in a for the worst test with s-like spin, and for the worst with pure p or d spin, whose a comes from polarisation alone, where there was such a test. Those errors are percentages of the all-electron HSE06 value, and a positive one lies on the side away from zero. With p or d spin, much of r²SCAN's and PBEsol's difference from HSE06 in a is this error in the core's treatment, so b and the atoms' spins compare the functionals more fairly. The field gradients weren't tested in that way. Quadrupole couplings of B, Zn, Ga, Ge and In may be somewhat off. Searching 61 defects again, with three times the random moves, found a lower state at 7 of their 183 stable charges (4%).", "definitions": "Couplings are for H = S·A·I, with the state's whole spin S, and include the sign of the isotope's magnetic moment. The isotropic part a is the contact term. The axial part b is half of the dipolar principal value of largest size, so an axial tensor has a + 2b along its axis and a − b across it. At g = 2, 28.0 MHz splits a line by 1 mT. Vzz is the electric field gradient's principal value of largest size, and η is |Vxx − Vyy|/|Vzz|. In the methods other than HSE06, b and Vzz are from the principal values whose axes lie nearest to HSE06's. An atom's spin is the net spin, in electrons, of all the space that is nearer to it than to any other atom, so a vacancy's is shared among its neighbours. The parts by angular momentum are those within its PAW sphere, which misses much of a diffuse orbital and can take in some of a neighbour's. Places are in Å from the defect's middle. They and the axes are in the Cartesian frame of the primitive cell below. A small v is a vacancy.", "notes": ["Spin lies in the d shell of Hf. Except in high-spin d⁵ and octahedral d³, the missing orbital term can change its couplings by up to a factor of three, or even their sign."], "structure_in_HSE06": {"in_words": "A 3-fold site of O is empty. A 4-fold site of O is empty. The two empty sites are 2.53 Å apart.", "atoms_as_element_x_y_z_spin": ["Hf 0.04 1.34 -1.21 0.14", "Hf -2.97 -1.36 -0.75 0.23", "Hf 1.81 1.74 1.91 0.09", "Hf -0.41 -0.91 1.49 0.20", "Hf 2.22 -1.33 -0.75 0.03", "O -2.12 -1.93 1.09 0.04", "O 0.72 2.68 0.25 0.01", "O 1.58 0.18 -2.10 0.01", "O 0.73 0.15 3.03 0.02", "O -0.78 0.54 -2.96 0.03", "O 0.66 -2.42 0.25 0.01", "O -1.74 2.28 -1.39 0.02", "O -1.58 0.62 2.11 0.02", "O -1.68 -2.74 -1.48 0.02", "O 2.95 -1.95 1.16 0.01", "O 3.50 0.62 2.16 0.01", "O 3.91 -0.20 -0.44 0.01", "O -3.54 0.14 -2.13 0.01", "O -3.96 0.22 0.46 0.01"]}, "spin_on_all_atoms_by_element": {"HSE06": {"Hf": 0.71, "O": 0.29}, "DD-PBE0": {"Hf": 0.71, "O": 0.29}, "r²SCAN": {"Hf": 0.71, "O": 0.29}, "PBEsol": {"Hf": 0.71, "O": 0.29}}, "isotopes": {"¹⁷⁷Hf": {"I": "7/2", "γ/2π_MHz/T": 1.728, "Q_barn": 3.37, "natural_abundance_percent": 18.6, "tests_on_radicals": {"with pure d spin": "none", "with s-like spin": {"all_electron_a_in_HSE06_MHz": 511, "VASP's_error_percent": {"HSE06": 10, "r²SCAN": 10, "PBEsol": 12}}, "VASP's_error_in_b_in_HSE06_percent": -7}}, "¹⁷O": {"I": "5/2", "γ/2π_MHz/T": -5.774, "Q_barn": -0.0256, "natural_abundance_percent": 0.038, "tests_on_radicals": {"with s-like spin": {"all_electron_a_in_HSE06_MHz": -275, "VASP's_error_percent": {"HSE06": 3, "r²SCAN": 15, "PBEsol": 6}}, "with pure p spin": {"all_electron_a_in_HSE06_MHz": -58.8, "VASP's_error_percent": {"HSE06": 5, "r²SCAN": 69, "PBEsol": 19}}, "VASP's_error_in_b_in_HSE06_percent": 2}}}, "about_the_shells": "No symmetry was imposed on the runs. The approximate point group has those of the crystal's operations that keep the nearby atoms within 0.07 Å (0.2 Å in a flexible network, if its bonds match), and the main spins and their couplings within 15%, in HSE06 or on a mesh if one was run. Spins and tensors are averaged over it, since the supercell and its k-point often have less symmetry than the defect. Where they split like nuclei by more than that, the group found is too low. A shell is the nuclei of one element that lie about as far from the defect's middle and whose principal values match within about 5% of the largest, by symmetry or by chance. Its values are their mean, and its place, neighbours and axis are those of one of them. Only the defect's own atoms, those with the most spin and the most strongly coupled are given, and none that lies nearly as close to the defect's image in the next cell. The values are for one frozen structure, whose spin can be gathered on fewer atoms than ESR finds. A real centre that hops or tunnels between like distortions shows their average, and one on another of the host's sites may differ.", "approximate_point_group": "C1", "shells": [{"nucleus": "¹⁷⁷Hf", "count": 1, "role": "the one with the most spin in HSE06", "place_Å": "-2.97 -1.36 -0.75", "neighbours": "6 O at 2.03 to 2.22 Å", "spin_on_each_atom": {"HSE06": 0.227, "DD-PBE0": 0.226, "r²SCAN": 0.228, "PBEsol": 0.215}, "spin_in_its_sphere_in_HSE06": {"s": 0.004, "p": 0.007, "d": 0.09}, "isotropic_a_MHz": {"HSE06": 118, "DD-PBE0": 118, "r²SCAN": 122, "PBEsol": 119}, "axial_b_MHz": {"HSE06": 10.9, "DD-PBE0": 11.0, "r²SCAN": 10.5, "PBEsol": 10.8}, "principal_values_in_HSE06_MHz": [140, 109, 105], "axis_of_b_in_HSE06": "0.76 0.65 -0.03"}, {"nucleus": "¹⁷⁷Hf", "count": 1, "place_Å": "0.04 1.34 -1.21", "from_the_nearest_atom_with_the_most_spin_Å": 4.06, "neighbours": "5 O at 2.02 to 2.16 Å", "spin_on_each_atom": {"HSE06": 0.142, "DD-PBE0": 0.142, "r²SCAN": 0.135, "PBEsol": 0.151}, "spin_in_its_sphere_in_HSE06": {"s": 0.001, "p": 0.004, "d": 0.039}, "isotropic_a_MHz": {"HSE06": 43.4, "DD-PBE0": 44.2, "r²SCAN": 42.4, "PBEsol": 59.0}, "axial_b_MHz": {"HSE06": 6.99, "DD-PBE0": 7.04, "r²SCAN": 6.66, "PBEsol": 6.95}, "principal_values_in_HSE06_MHz": [57.4, 37.5, 35.4], "axis_of_b_in_HSE06": "0.78 0.59 -0.20"}, {"nucleus": "¹⁷⁷Hf", "count": 1, "place_Å": "1.81 1.74 1.91", "from_the_nearest_atom_with_the_most_spin_Å": 6.28, "neighbours": "6 O at 2.04 to 2.22 Å", "spin_on_each_atom": {"HSE06": 0.09, "DD-PBE0": 0.089, "r²SCAN": 0.097, "PBEsol": 0.078}, "spin_in_its_sphere_in_HSE06": {"s": 0.001, "p": 0.003, "d": 0.038}, "isotropic_a_MHz": {"HSE06": 46.4, "DD-PBE0": 45.8, "r²SCAN": 52.7, "PBEsol": 37.9}, "axial_b_MHz": {"HSE06": 4.71, "DD-PBE0": 4.74, "r²SCAN": 4.88, "PBEsol": 4.27}, "principal_values_in_HSE06_MHz": [55.8, 42.7, 40.6], "axis_of_b_in_HSE06": "0.19 0.62 0.76"}, {"nucleus": "¹⁷⁷Hf", "count": 1, "place_Å": "-0.41 -0.91 1.49", "from_the_nearest_atom_with_the_most_spin_Å": 3.43, "neighbours": "5 O at 2.03 to 2.23 Å", "spin_on_each_atom": {"HSE06": 0.201, "DD-PBE0": 0.201, "r²SCAN": 0.192, "PBEsol": 0.202}, "spin_in_its_sphere_in_HSE06": {"p": 0.005, "d": 0.094}, "isotropic_a_MHz": {"HSE06": -15.1, "DD-PBE0": -14.9, "r²SCAN": -13.6}, "axial_b_MHz": {"HSE06": 8.58, "DD-PBE0": 8.65, "r²SCAN": 7.93, "PBEsol": 8.55}, "principal_values_in_HSE06_MHz": [-27.4, -20.0, 2.01], "axis_of_b_in_HSE06": "0.65 -0.08 0.75"}, {"nucleus": "¹⁷⁷Hf", "count": 1, "place_Å": "2.22 -1.33 -0.75", "from_the_nearest_atom_with_the_most_spin_Å": 5.19, "neighbours": "6 O at 2.03 to 2.23 Å", "spin_on_each_atom": {"HSE06": 0.032, "DD-PBE0": 0.032, "r²SCAN": 0.034, "PBEsol": 0.03}, "spin_in_its_sphere_in_HSE06": {"p": 0.001, "d": 0.009}, "isotropic_a_MHz": {"HSE06": 12.3, "DD-PBE0": 12.2, "r²SCAN": 13.8, "PBEsol": 10.7}, "axial_b_MHz": {"HSE06": 1.77, "DD-PBE0": 1.8, "r²SCAN": 1.86, "PBEsol": 1.67}, "principal_values_in_HSE06_MHz": [15.8, 10.7, 10.3], "axis_of_b_in_HSE06": "-0.12 0.72 0.69"}, {"nucleus": "¹⁷O", "count": 1, "place_Å": "-0.78 0.54 -2.96", "from_the_nearest_atom_with_the_most_spin_Å": 3.64, "neighbours": "3 Hf at 2.05 to 2.10 Å", "spin_on_each_atom": {"HSE06": 0.035, "DD-PBE0": 0.035, "r²SCAN": 0.034, "PBEsol": 0.034}, "spin_in_its_sphere_in_HSE06": {"s": 0.001, "p": 0.011}, "isotropic_a_MHz": {"HSE06": -7.37, "DD-PBE0": -7.29, "r²SCAN": -8.97, "PBEsol": -6.13}, "core's_part_of_a_in_HSE06_MHz": 1.84, "axial_b_MHz": {"HSE06": -2.49, "DD-PBE0": -2.51, "r²SCAN": -2.78, "PBEsol": -2.33}, "principal_values_in_HSE06_MHz": [-12.3, -4.95, -4.82], "axis_of_b_in_HSE06": "0.35 0.68 -0.64", "quadrupole_coupling_eQVzz/h_MHz": {"HSE06": 0.77, "DD-PBE0": 0.78, "r²SCAN": 0.84, "PBEsol": 0.81}, "η_in_HSE06": 0.83}, {"nucleus": "¹⁷⁷Hf", "count": 1, "place_Å": "-3.30 -3.46 1.88", "from_the_nearest_atom_with_the_most_spin_Å": 3.39, "neighbours": "7 O at 2.04 to 2.25 Å", "spin_on_each_atom": {"HSE06": 0.005, "DD-PBE0": 0.005, "r²SCAN": 0.005, "PBEsol": 0.006}, "spin_in_its_sphere_in_HSE06": {"d": 0.004}, "isotropic_a_MHz": {"HSE06": 10.7, "DD-PBE0": 10.8, "r²SCAN": 10.7, "PBEsol": 11.5}, "axial_b_MHz": {"HSE06": 0.29, "DD-PBE0": 0.3, "r²SCAN": 0.29, "PBEsol": 0.3}, "principal_values_in_HSE06_MHz": [11.3, 10.6, 10.2]}, {"nucleus": "¹⁷O", "count": 1, "place_Å": "1.10 2.82 -2.36", "from_the_nearest_atom_with_the_most_spin_Å": 6.05, "neighbours": "4 Hf at 2.16 to 2.27 Å", "spin_on_each_atom": {"HSE06": 0.007, "DD-PBE0": 0.007, "r²SCAN": 0.008, "PBEsol": 0.009}, "spin_in_its_sphere_in_HSE06": {"s": 0.001, "p": 0.005}, "isotropic_a_MHz": {"HSE06": -8.79, "DD-PBE0": -8.8, "r²SCAN": -9.38, "PBEsol": -9.7}, "core's_part_of_a_in_HSE06_MHz": 0.74, "axial_b_MHz": {"HSE06": -1.21, "DD-PBE0": -1.22, "r²SCAN": -1.29, "PBEsol": -1.26}, "principal_values_in_HSE06_MHz": [-11.2, -7.66, -7.52], "axis_of_b_in_HSE06": "0.41 0.71 -0.57", "quadrupole_coupling_eQVzz/h_MHz": {"HSE06": -0.97, "DD-PBE0": -0.96, "r²SCAN": -0.95, "PBEsol": -0.94}, "η_in_HSE06": 0.5}], "agreement_between_methods": {"about": "Each is against HSE06. The overlap is 1 − Σ|s − s′|/Σ(|s| + |s′|) over all atoms, and is 1 where their spins are the same. The counts and the mean are over the shells above that have a principal value of 5 MHz or more in HSE06, and the mean is of the changes' sizes, in the principal value whose axis lies nearest to that of HSE06's largest. DD-PBE0 has nearly HSE06's share of exact exchange in this host, so their agreement is little test.", "DD-PBE0": {"overlap_of_the_atoms'_spins": 1.0, "shells_with_the_same_sign_of_a": "8 of 8", "same_strongest_shell": true, "mean_change_in_the_largest_principal_value_percent": 1}, "r²SCAN": {"overlap_of_the_atoms'_spins": 0.98, "shells_with_the_same_sign_of_a": "8 of 8", "same_strongest_shell": true, "mean_change_in_the_largest_principal_value_percent": 8}, "PBEsol": {"overlap_of_the_atoms'_spins": 0.96, "shells_with_the_same_sign_of_a": "8 of 8", "same_strongest_shell": true, "mean_change_in_the_largest_principal_value_percent": 17}}, "host_crystal": {"space_group": "P2_1/c", "primitive_cell_Å": ["5.1136 0.0000 -0.0068", "0.0000 5.1816 0.0000", "-0.8647 0.0000 5.2237"], "supercell_matrix": [[-1, 2, -1], [1, 2, 1], [2, -1, -1]], "nearest_image_Å": 12.4}, "run_times": ["a rough start in PBEsol or PBEsol+U, an HSE06 relaxation, and the couplings in HSE06 and then in the three other methods, in VASP (142 atoms): 9,892 s on 16 vCPUs (AMD EPYC)."]}